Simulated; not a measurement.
{"formula": "LiCa3P2H", "space_group": "Pnma", "property": "relaxed structure and formation energy", "method": {"name": "r²SCAN", "program": "dft", "known_error": "On compounds other than oxides and halides in our tests, it missed measured formation enthalpies by 0.06 eV per atom and volumes by 1.6% on average. Its competing phases and elements may have used any of our builds. Put on one zero, their energies agreed within 0.13 meV per atom in nine of ten, but about one magnetic run in fifty ended in another state."}, "notes": ["A learned potential took the relaxation's first steps, and DFT finished it. No distortion of lower symmetry was looked for, except any that an order of spins or orbitals brings, so the crystal may be unstable against one.", "The hull is built from a list of measured and predicted phases of these elements, in the same method. Most of those were relaxed by a learned potential and then loosely by DFT, which in a few left the potential's cell as it was.", "A label such as Ca1 counts that element's sites, in the structure's order.", "The formation energy is relative to bcc Li, fcc Ca, black P (measured enthalpies usually start from red P or else from white P, which lies higher) and H₂ molecules.", "Our list of phases has no other structure of this formula, so none was compared.", "The gap in r²SCAN is typically 20 to 30% too narrow, by our tests."], "structure": {"cell": {"a": 11.145, "b": 4.163, "c": 11.678}, "sites": [["Li", "4c", 0.1325, 0.25, 0.1401], ["Ca", "4c", 0.0611, 0.25, 0.3792], ["Ca", "4c", 0.206, 0.25, 0.7015], ["Ca", "4c", 0.3666, 0.25, 0.4395], ["P", "4c", 0.3159, 0.25, 0.0151], ["P", "4c", 0.4794, 0.25, 0.675], ["H", "4c", 0.2396, 0.25, 0.2793]], "relaxed_in": "r²SCAN", "before_relaxation": {"source": "a guess, made by putting other elements into another crystal's structure, and relaxing or resizing it with learned potentials", "space_group": "Pnma", "cell": {"a": 11.154, "b": 4.168, "c": 11.677}, "sites": [["Li", "4c", 0.1307, 0.25, 0.1379], ["Ca", "4c", 0.0612, 0.25, 0.3789], ["Ca", "4c", 0.2061, 0.25, 0.7018], ["Ca", "4c", 0.3661, 0.25, 0.4394], ["P", "4c", 0.3162, 0.25, 0.0163], ["P", "4c", 0.4795, 0.25, 0.675], ["H", "4c", 0.2405, 0.25, 0.2809]]}}, "values": {"formation_energy_eV_per_atom": -1.172, "energy_above_hull_meV_per_atom": 0, "cohesive_energy_eV_per_atom": 3.59, "band_gap_eV": 1.93, "gap_is_direct": false, "least_direct_gap_eV": 2.09, "density_g_per_cm3": 2.33, "volume_Å3_per_atom": 19.35, "magnetic_order": "none", "dimensions_of_bonding": 3, "is_polar": false, "nearest_neighbours_Å": {"Li–H": 2.02, "Ca–H": 2.31, "Li–P": 2.46}, "neighbours": {"Li": "1 H at 2.02 Å and 3 P (2 at 2.46 and 1 at 2.51 Å) [LiHP₃, with angles of 89, 100, 116 and 121°]", "Ca1": "1 H at 2.31 Å, 1 Li at 2.90 Å and 5 P (2 at 2.95, 1 at 3.00 and 2 at 3.20 Å) [CaHP₅ octahedron, angles 75 to 102°]", "Ca2": "2 H at 2.35 Å (125° apart), 2 Li at 2.84 Å and 4 P (1 at 2.91, 2 at 3.02 and 1 at 3.06 Å)", "Ca3": "1 H at 2.35 Å and 5 P (2 at 3.01, 1 at 3.02 and 2 at 3.04 Å) [CaHP₅ octahedron, angles 80 to 100°]", "P1": "1 Li at 2.51 Å and 7 Ca at 2.95 to 3.04 Å", "P2": "2 Li at 2.46 Å (116° apart) and 7 Ca at 2.91 to 3.20 Å", "H": "1 Li at 2.02 Å and 4 Ca (1 at 2.31 and 3 at 2.35 Å)"}, "shortest_distances_of_other_pairs_Å": {"Ca–Ca": 3.48}, "lowest_mixture_of_other_formulas": [{"formula": "Ca5P3H", "space_group": "P6_3/mcm", "share_of_atoms": 0.429, "formation_energy_eV_per_atom": -1.263, "structure_is_from": "the Materials Project"}, {"formula": "LiCaP", "space_group": "Pnma", "share_of_atoms": 0.429, "formation_energy_eV_per_atom": -1.2, "structure_is_from": "the Materials Project"}, {"formula": "CaH2", "space_group": "Pnma", "share_of_atoms": 0.143, "formation_energy_eV_per_atom": -0.673, "structure_is_from": "the Materials Project"}], "energy_above_that_mixture_meV_per_atom": -20}, "notes_on_the_results": {"notes": ["Through its 3 P and 1 H, Li shares faces with 3 Ca, edges with 3 Ca, and corners with 2 Li (Li–P–Li 116°) and 10 Ca. Through its 5 P and 1 H, Ca1 shares faces with 1 Li and 1 Ca, edges with 10 Ca, and corners with 5 Li and 10 Ca (Ca–P–Ca 128 to 155°). Through its 4 P and 2 H, Ca2 shares faces with 2 Li and 1 Ca, edges with 9 Ca, and corners with 2 Li and 9 Ca (Ca–P–Ca 128 to 155°). Through its 5 P and 1 H, Ca3 shares faces with 2 Ca, edges with 3 Li and 7 Ca, and corners with 3 Li and 13 Ca (Ca–P–Ca 128 to 150°).", "The relaxed crystal is itself among the listed phases, one built by analogy with a form of LiCa₃As₂H.", "No moments survive from a start with parallel spins.", "The band gap is indirect, from Γ to a point near k = (0, 0.44, 0). The least direct gap lies at Γ. Here k is in the reciprocal axes of the conventional cell."]}, "run_times": {"relaxation_and_ground_state": ["The learned potential PET-MAD, first guess at the structure, which DFT may not use (28 atoms): 13 s on 4 vCPUs (Intel Xeon).", "r²SCAN single point (28 atoms, 20 k-points, spin-polarised): 30 s on 4 vCPUs (Intel Xeon).", "r²SCAN single point (28 atoms, 84 k-points): 9 s on 16 vCPUs (AMD EPYC).", "r²SCAN relaxation (28 atoms, 20 k-points, 5 steps): 9 s on 16 vCPUs (AMD EPYC).", "r²SCAN single point with band energies, 5 runs (28 atoms, 20 k-points): from 5 s (bands at 10 k-points) to 12 s (bands at 47 k-points) on 16 vCPUs (AMD EPYC), summing to 39 s.", "r²SCAN single point with band energies (28 atoms, 20 k-points, bands at 5 k-points): 21 s on 4 vCPUs (Intel Xeon).", "Together these used 19 vCPU-minutes."]}}